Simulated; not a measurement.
{"formula": "Mo2C", "space_group": "P-3m1", "property": "shifts of the vibrations at Γ with pressure", "method": {"name": "harmonic modes at Γ, from force constants by perturbation theory in r²SCAN, in cells with 2% less and more volume, with the shape and atoms relaxed", "program": "The DFT code, with our own scripts for the modes and their slopes", "known_error": "In our only test on a metal, Sb, the slope was nearly twice the measured one, while in 14 insulators without moments, half of 62 measured slopes, all under 10 cm⁻¹ per GPa, were met within 0.4."}, "notes": ["A Grüneisen parameter is −d ln ν/d ln V, and a slope is that times the frequency over the bulk modulus, both at zero pressure and 0 K.", "In our tests on 20 non-magnetic metals in r²SCAN, 1.5 times the k-points along each axis changed the highest line's Grüneisen parameter by 3% or less in 18, and by 10 and 14% in the other two.", "In our tests, two codes' Grüneisen parameters differed by up to 0.15 for lines above 170 cm⁻¹, and mostly by up to 0.4 for those from 90 to 150, and none under 90 was compared.", "The k-points can move a metal's low modes far: in our tests a denser mesh raised one by half in one metal, and made a large imaginary one real in another."], "caution": "Some of these results are doubtful; see the notes after them.", "values": {"highest_mode_slope_cm-1_per_GPa": 2.9, "highest_mode_gruneisen_parameter": 1.36, "least_gruneisen_parameter_of_modes_from_50_cm-1": 1.06, "modes": [{"frequency_cm-1": 179, "symmetry": "Eg", "allowed_in": "Raman", "gruneisen_parameter": 1.06, "slope_cm-1_per_GPa": 0.7, "kinetic_energy_and_motion": "Mo 100%"}, {"frequency_cm-1": 294, "symmetry": "A1g", "allowed_in": "Raman", "gruneisen_parameter": 1.78, "slope_cm-1_per_GPa": 1.9, "kinetic_energy_and_motion": "Mo 100%"}, {"frequency_cm-1": 600, "symmetry": "Eu", "allowed_in": "infrared", "gruneisen_parameter": 1.22, "slope_cm-1_per_GPa": 2.6, "kinetic_energy_and_motion": "C 94%; stretches Mo–C"}, {"frequency_cm-1": 600, "symmetry": "A2u", "allowed_in": "infrared", "gruneisen_parameter": 1.36, "slope_cm-1_per_GPa": 2.9, "kinetic_energy_and_motion": "C 94%; stretches Mo–C"}], "bulk_modulus_GPa": 283, "percent_change_of_axes_for_1_percent_of_volume": {"a": 0.35, "c": 0.29}}, "measured": ["Measured on Mo2C (Pbcn): bulk modulus 307 GPa (by high-pressure x-ray diffraction).", "Measured on Mo2C (phase not stated): bulk modulus 307 GPa."], "structure": {"cell": {"a": 3.052, "c": 4.645}, "sites": [["Mo", "2d", "1/3", "2/3", 0.2505], ["C", "1a", 0, 0, 0]], "relaxed_in": "r²SCAN", "starting_structure": "a calculated one from the Materials Project"}, "ground_state": {"method": "r²SCAN", "program": "dft", "energy_above_hull_meV_per_atom": 66, "magnetic_order": "none"}, "notes_on_the_results": {"notes": ["If it's really a metal, free electrons largely hide the infrared lines.", "A separate calculation of its harmonic spectrum, by frozen waves, found no imaginary mode at its own wavevectors.", "The remaining notes are on the crystal's structure and ground state.", "The crystal lies 66 meV per atom above another structure of this formula, one from the Materials Project in space group Pbcn."]}, "run_times": {"this_property": ["r²SCAN relaxation in a fixed cell, 5 runs (3 atoms, 6,776 k-points): from 5 s (1 step) to 14 s (3 steps) on 16 vCPUs, summing to 40 s.", "r²SCAN DFPT Γ-point phonons with their ground state, 3 runs (3 atoms, 6,174 k-points): 97 s to 1.8 min each on 16 vCPUs (Intel Xeon), summing to 5.2 min.", "Together these used 93 vCPU-minutes."]}}